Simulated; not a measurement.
{"series": "Permittivity and gap: rutile TiO₂ with 1 M for Ti and 2 Sb for Ti in 16 formula units, in the lowest arrangement found, stress-free", "what_changes": "M", "about": "These values are gathered from the members' own records, and the series may have further members that aren't given here. A pair of members is compared in the methods that have both. The methods disagree on it if two put it in opposite orders, each by more than any stated margin, and it's otherwise too close to tell if one is within that margin. Signs are counted likewise. A percentage is null where the mean size is within the margin. Agreement between methods doesn't show that they're right.", "quantities": [{"quantity": "1000 over the mean static permittivity"}, {"quantity": "the permittivity between fields of ±1 MV/cm along the most polarisable axis", "methods_and_checks": ["DFT in VASP at 0 K, in small ordered cells, from structures that the learned potential PET-MAD proposed. Each functional has its own relaxations. Of the checks against measurements that bear on such cells, r²SCAN+rVV10 passed none and missed 1, as the members' records say. A doped cell is one arrangement in one shape of cell, either of which can decide the sign of a change."], "agreement": {"margin": 6.5, "all methods": {"on_each_pair's_order": {"agree": 2, "disagree": 0, "too_close_to_tell": 1}}}}, {"quantity": "the gap, in eV", "methods_and_checks": ["DFT in VASP at 0 K, in small ordered cells, from structures that the learned potential PET-MAD proposed. Each functional has its own relaxations, but for the hybrids and any G₀W₀, which are on the r²SCAN+rVV10 structures. Of the checks against measurements that bear on such cells, HSE06 passed 1 and missed none, as the members' records say. A doped cell is one arrangement in one shape of cell, either of which can decide the sign of a change."], "agreement": {"margin": 0.02, "all methods": {"on_each_pair's_order": {"agree": 2, "disagree": 0, "too_close_to_tell": 1}}}}]}